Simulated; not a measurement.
{"material": "amorphous SiO₂/largely crystalline HfO₂ with an oxide layer of 75% W and 25% Ge", "family": "dipole layers between amorphous silica and largely crystalline hafnia", "design": {"dopant": "W", "codopant": "Ge", "share": 25}, "added_cations_1e14_per_cm2": {"Ge": 1.81, "W": 5.44}, "method": "Learned potentials made this structure. NEP89 quenched the two films, and PET-MAD relaxed them, and then, with every mass set to 25 u, melted the middle of the stack at 5000 K, held it at 3200 K for 4.5 ps, cooled it to 1400 K in 9 ps and then to 100 K, and relaxed it. r²SCAN at 500 eV (PAW, Γ point, dipole correction) then relaxed it for up to 12 steps, towards 0.12 eV/Å. Atoms tagged 0 stayed where the potentials put them, and those tagged 2 moved as one body. The undoped stacks' and crystalline oxides' values were calculated beforehand in the DFT code, with the same PAW files. A threshold shift is the vacuum step of a blank, which is the same stack with a layer of HfO₂, less this stack's.", "check_against_measurements": "This method missed its check: for six elements, differences between mean shifts were 0.32 V off, where 0.25 was allowed and predicting no change gives 0.44. That supports a large change's direction, and not its size. The other quantities are unchecked. No measured shift was compared for Ge. No measured shift was compared for W.", "limits": "There is no silicon channel, gate metal or fixed charge, and the layer was put at the interface by hand. The potentials have no explicit long-range electrostatics. PET-MAD's energies favour large dipoles more than r²SCAN's do, so it probably exaggerates differences between layers. The slab's free faces can set its gap. The melt's height is fixed by an assumed volume for each oxide, which the added thickness mostly repeats.", "note": "This is one small glass. Its step scatters from glass to glass by 0.6 to 1.2 V, depending on the layer, so only the mean of many is a prediction. A state's shares are as the DFT code divides it among the atoms, and another division would give other shares.", "zero_of_the_shifts": "The blank only adds HfO₂ to HfO₂, which should shift nothing, yet its vacuum step lies 0.26 ± 0.05 V from that of the stack with no layer, for an unknown cause. So the zero of these shifts is unsure by about that much, and those from the blank were mostly more negative than the measured ones.", "threshold_shift_of_all_cells_V": {"mean": -0.291, "standard_error": 0.09, "cells": 120, "mean_from_the_stack_with_no_layer": -0.028}, "r2SCAN": {"vacuum_step_hafnia_less_silica_eV": -0.688, "slab_gap_eV": 2.758, "highest_filled_state_shares": {"O": 0.94, "Si": 0.0, "Hf": 0.05, "Ge": 0.0, "W": 0.01}, "lowest_empty_state_shares": {"O": 0.38, "Si": 0.02, "Hf": 0.01, "Ge": 0.02, "W": 0.57}, "threshold_shift_V": -0.832, "largest_force_left_eV_per_angstrom": 0.1, "dopants": {"Ge": {"effective_coordination_number": 3.96, "oxygen_bond_angstrom": 1.741, "share_of_its_oxygens_on_Si": 0.62, "share_of_its_oxygens_on_Hf": 0.0}, "W": {"effective_coordination_number": 4.83, "oxygen_bond_angstrom": 1.857, "share_of_its_oxygens_on_Si": 0.19, "share_of_its_oxygens_on_Hf": 0.68}}, "Si_O_Si_bridges": 40, "oxygens_on_one_Si": 15, "O_O_bonds": 0}, "structure_from_the_learned_potentials": {"cell_angstrom": [10.5, 10.5, 30.0], "elements": "O Si O Si O O O Si O O Si Si O O Si Si O Si O Si O O O O O O Si O O Si Si O Si O O O O O O O O O Si O Si Si Si Si O O O O O O O O Si Si O O O O Si Si O O Si O O O O Si O O Hf O Hf O O O O O O O Hf Hf O Hf O O O O O O O O O O O Hf O Hf O O O Hf Hf O Hf O Hf O O O O Hf O O O O O Hf Hf Hf O Hf O Hf O O O O O Hf Hf O Hf Hf Hf O Hf O Hf O Ge W O O W O O W Ge W O O O W O O W O O O O O O O O O O O O O", "tags": "100110101110011100010110001110011100100000011001011110001000101100111110121121111111111222122111222222212111222122212121222111112221211222211122111111111111111111111111111111", "positions_angstrom": [[7.818, 9.288, 12.569], [8.084, 5.656, 6.452], [2.458, 1.23, 7.648], [2.297, 1.939, 10.861], [4.064, 6.078, 9.782], [4.621, 7.228, 5.357], [8.551, 0.212, 16.344], [8.967, 0.831, 7.036], [3.682, 7.659, 12.016], [5.846, 8.401, 10.554], [5.365, 2.067, 11.199], [7.81, 8.662, 6.654], [7.625, 8.585, 8.287], [8.321, 6.994, 10.488], [6.276, 4.767, 12.677], [6.653, 9.271, 9.459], [8.011, 5.58, 8.081], [2.859, 3.557, 5.619], [8.404, 7.239, 6.125], [1.376, 4.042, 12.734], [5.014, 1.647, 7.095], [10.023, 9.693, 10.776], [1.56, 2.541, 12.156], [6.356, 9.006, 6.022], [0.539, 3.223, 7.817], [4.599, 8.04, 7.82], [8.668, 10.133, 11.468], [9.268, 6.718, 13.448], [5.805, 6.278, 12.227], [5.016, 5.669, 5.771], [3.93, 6.607, 8.247], [7.644, 10.326, 10.233], [1.227, 7.396, 9.059], [4.71, 0.2, 15.925], [9.648, 1.973, 6.088], [4.716, 5.544, 7.349], [2.382, 3.09, 9.711], [10.43, 6.488, 8.804], [6.643, 5.344, 5.687], [5.637, 10.237, 8.61], [2.336, 6.854, 8.004], [2.965, 3.714, 7.231], [6.07, 1.26, 8.242], [5.917, 2.094, 9.652], [5.295, 7.786, 11.979], [10.417, 3.417, 6.298], [4.815, 8.59, 6.291], [9.087, 5.081, 13.215], [9.85, 0.458, 8.331], [1.396, 0.786, 10.163], [9.15, 0.784, 12.591], [6.092, 0.926, 12.152], [1.537, 7.058, 10.597], [3.967, 4.629, 5.024], [7.546, 1.38, 7.595], [0.984, 8.976, 8.896], [6.49, 10.168, 13.089], [3.644, 0.997, 6.506], [3.87, 9.921, 6.076], [9.304, 4.615, 6.067], [2.101, 10.312, 15.213], [1.226, 3.705, 5.316], [8.856, 6.436, 9.182], [9.049, 0.054, 17.933], [8.76, 9.914, 6.249], [3.258, 1.998, 5.26], [0.308, 10.297, 9.485], [5.448, 8.949, 13.151], [5.532, 3.553, 11.83], [7.126, 0.295, 14.477], [10.406, 4.594, 12.392], [2.073, 2.758, 8.183], [6.017, 8.764, 17.211], [3.242, 9.132, 23.154], [8.718, 3.96, 19.471], [8.535, 7.838, 21.372], [1.49, 8.018, 23.44], [3.248, 10.222, 18.146], [8.43, 4.185, 17.563], [8.41, 5.307, 20.992], [1.484, 7.136, 21.414], [4.733, 4.466, 18.053], [4.862, 0.081, 20.856], [0.164, 8.138, 19.525], [3.182, 1.313, 20.888], [3.361, 6.721, 20.785], [0.061, 0.189, 18.458], [10.241, 0.105, 24.542], [8.489, 4.203, 24.968], [4.988, 4.202, 24.976], [5.021, 7.835, 21.321], [8.492, 1.397, 24.917], [1.493, 9.457, 24.966], [6.688, 8.373, 19.508], [4.352, 7.139, 18.846], [0.052, 5.18, 19.541], [10.24, 9.132, 23.153], [8.489, 9.454, 24.968], [4.99, 6.645, 24.919], [3.242, 5.352, 24.544], [10.237, 1.355, 22.958], [3.242, 0.102, 24.545], [1.487, 6.646, 24.911], [5.829, 0.462, 18.659], [1.486, 1.398, 24.915], [10.211, 1.29, 20.799], [10.088, 6.63, 20.889], [8.586, 0.082, 20.749], [6.741, 0.103, 24.545], [3.243, 3.883, 23.154], [8.489, 2.767, 23.442], [2.825, 8.595, 19.934], [6.736, 3.884, 23.155], [3.242, 1.356, 22.962], [4.991, 9.453, 24.972], [1.542, 3.906, 19.019], [6.735, 6.606, 22.963], [1.498, 0.157, 20.433], [6.738, 9.134, 23.152], [1.516, 2.537, 21.346], [10.24, 6.605, 22.958], [8.489, 8.018, 23.442], [6.739, 5.352, 24.546], [4.861, 9.222, 19.353], [4.778, 2.655, 21.311], [7.268, 4.423, 15.956], [2.97, 4.841, 20.178], [6.475, 0.807, 16.767], [1.493, 4.204, 24.968], [3.242, 6.606, 22.961], [4.994, 1.396, 24.921], [8.493, 2.554, 21.16], [8.492, 6.644, 24.912], [4.281, 6.294, 17.075], [6.887, 6.784, 20.826], [10.241, 3.881, 23.153], [4.99, 8.015, 23.443], [1.492, 2.767, 23.441], [10.241, 5.352, 24.541], [8.659, 8.978, 18.07], [6.953, 1.127, 20.439], [3.702, 7.957, 15.968], [4.989, 2.765, 23.445], [6.739, 1.358, 22.961], [2.989, 6.328, 11.163], [9.166, 0.215, 14.418], [3.818, 1.54, 11.202], [3.405, 5.142, 15.527], [1.693, 4.946, 15.975], [6.542, 3.144, 19.547], [7.852, 4.682, 12.264], [3.241, 9.684, 16.306], [9.743, 7.338, 14.984], [4.822, 3.836, 19.73], [10.376, 2.702, 19.342], [6.477, 2.634, 16.307], [1.236, 3.508, 16.98], [7.372, 7.673, 17.7], [8.514, 7.258, 16.197], [8.867, 4.497, 14.714], [1.379, 9.27, 18.967], [10.008, 9.096, 14.627], [1.415, 4.037, 14.354], [8.088, 1.217, 18.498], [1.544, 8.718, 17.28], [6.294, 6.192, 16.713], [3.314, 2.578, 19.256], [10.234, 1.432, 14.86], [7.689, 6.324, 18.887], [2.594, 4.955, 12.146], [6.122, 4.614, 14.254], [2.232, 5.645, 17.681], [5.324, 5.315, 20.695], [0.665, 6.457, 15.536]]}, "structure_after_r2SCAN": {"cell_angstrom": [10.5, 10.5, 30.0], "elements": "O Si O Si O O O Si O O Si Si O O Si Si O Si O Si O O O O O O Si O O Si Si O Si O O O O O O O O O Si O Si Si Si Si O O O O O O O O Si Si O O O O Si Si O O Si O O O O Si O O Hf O Hf O O O O O O O Hf Hf O Hf O O O O O O O O O O O Hf O Hf O O O Hf Hf O Hf O Hf O O O O Hf O O O O O Hf Hf Hf O Hf O Hf O O O O O Hf Hf O Hf Hf Hf O Hf O Hf O Ge W O O W O O W Ge W O O O W O O W O O O O O O O O O O O O O", "tags": "100110101110011100010110001110011100100000011001011110001000101100111110121121111111111222122111222222212111222122212121222111112221211222211122111111111111111111111111111111", "positions_angstrom": [[7.892, 9.314, 12.491], [8.084, 5.656, 6.452], [2.458, 1.23, 7.648], [2.342, 1.934, 10.858], [4.094, 6.104, 9.776], [4.621, 7.228, 5.357], [8.912, 0.476, 16.117], [8.967, 0.831, 7.036], [3.729, 7.686, 12.032], [5.86, 8.437, 10.543], [5.418, 2.082, 11.193], [7.81, 8.662, 6.654], [7.625, 8.585, 8.287], [8.315, 7.004, 10.478], [6.372, 4.818, 12.6], [6.667, 9.286, 9.446], [8.011, 5.58, 8.081], [2.859, 3.557, 5.619], [8.404, 7.239, 6.125], [1.466, 4.059, 12.697], [5.014, 1.647, 7.095], [10.04, 9.686, 10.742], [1.65, 2.537, 12.173], [6.356, 9.006, 6.022], [0.539, 3.223, 7.817], [4.599, 8.04, 7.82], [8.687, 10.184, 11.388], [9.49, 6.804, 13.2], [5.856, 6.308, 12.146], [5.016, 5.669, 5.771], [3.93, 6.607, 8.247], [7.659, 10.368, 10.164], [1.23, 7.399, 9.066], [4.94, 0.472, 15.713], [9.648, 1.973, 6.088], [4.716, 5.544, 7.349], [2.391, 3.087, 9.705], [10.43, 6.488, 8.804], [6.643, 5.344, 5.687], [5.637, 10.237, 8.61], [2.336, 6.854, 8.004], [2.965, 3.714, 7.231], [6.07, 1.26, 8.242], [5.945, 2.109, 9.636], [5.344, 7.822, 11.977], [10.417, 3.417, 6.298], [4.815, 8.59, 6.291], [9.216, 5.173, 13.047], [9.85, 0.458, 8.331], [1.428, 0.786, 10.158], [9.142, 0.907, 12.411], [6.138, 0.933, 12.132], [1.573, 7.075, 10.597], [3.967, 4.629, 5.024], [7.546, 1.38, 7.595], [0.984, 8.976, 8.896], [6.594, 10.192, 13.072], [3.644, 0.997, 6.506], [3.87, 9.921, 6.076], [9.304, 4.615, 6.067], [2.403, 10.506, 14.864], [1.226, 3.705, 5.316], [8.86, 6.421, 9.19], [9.368, 0.261, 17.702], [8.76, 9.914, 6.249], [3.258, 1.998, 5.26], [0.33, 10.308, 9.474], [5.55, 8.968, 13.152], [5.619, 3.567, 11.814], [7.318, 0.34, 14.399], [10.509, 4.582, 12.256], [2.073, 2.758, 8.183], [6.4, 9.123, 16.921], [3.59, 9.429, 22.868], [9.036, 4.237, 19.255], [8.885, 8.127, 21.081], [1.838, 8.315, 23.153], [3.523, 10.482, 17.906], [8.714, 4.425, 17.361], [8.735, 5.593, 20.762], [1.833, 7.367, 21.126], [5.114, 4.711, 17.745], [5.176, 0.311, 20.659], [0.538, 8.404, 19.261], [3.552, 1.562, 20.615], [3.706, 6.982, 20.504], [0.364, 0.451, 18.262], [10.588, 0.402, 24.256], [8.837, 4.5, 24.682], [5.336, 4.499, 24.69], [5.359, 8.109, 21.03], [8.84, 1.694, 24.631], [1.84, 9.754, 24.68], [7.001, 8.631, 19.198], [4.651, 7.425, 18.551], [0.396, 5.396, 19.338], [10.587, 9.429, 22.867], [8.837, 9.751, 24.682], [5.338, 6.942, 24.632], [3.589, 5.649, 24.258], [10.585, 1.652, 22.672], [3.59, 0.398, 24.259], [1.835, 6.943, 24.625], [6.053, 0.758, 18.471], [1.834, 1.695, 24.629], [10.485, 1.501, 20.54], [10.433, 6.903, 20.608], [8.86, 0.35, 20.568], [7.088, 0.4, 24.258], [3.59, 4.18, 22.867], [8.836, 3.064, 23.156], [3.147, 8.873, 19.71], [7.084, 4.18, 22.869], [3.59, 1.652, 22.676], [5.338, 9.75, 24.686], [1.841, 4.037, 18.966], [7.083, 6.903, 22.676], [1.834, 0.445, 20.206], [7.086, 9.431, 22.866], [1.881, 2.899, 20.98], [10.588, 6.902, 22.672], [8.837, 8.315, 23.156], [7.086, 5.648, 24.26], [5.171, 9.49, 19.105], [5.162, 2.906, 21.028], [7.47, 4.605, 15.828], [3.362, 5.081, 19.928], [6.754, 0.962, 16.582], [1.841, 4.501, 24.682], [3.589, 6.903, 22.675], [5.341, 1.693, 24.634], [8.809, 2.823, 20.922], [8.839, 6.94, 24.626], [4.529, 6.543, 16.805], [7.24, 7.068, 20.55], [10.589, 4.178, 22.867], [5.338, 8.312, 23.157], [1.84, 3.064, 23.155], [10.589, 5.649, 24.255], [9.044, 9.175, 17.79], [7.229, 1.413, 20.235], [4.033, 8.216, 15.704], [5.337, 3.062, 23.159], [7.086, 1.654, 22.674], [3.038, 6.364, 11.162], [9.399, 0.367, 14.226], [3.872, 1.553, 11.173], [3.611, 5.361, 15.294], [1.939, 5.146, 15.866], [6.891, 3.406, 19.29], [7.942, 4.75, 12.153], [3.494, 9.922, 16.031], [10.002, 7.492, 14.694], [5.171, 4.105, 19.436], [10.622, 2.91, 19.106], [6.78, 2.788, 16.138], [1.602, 3.708, 16.926], [7.682, 7.925, 17.417], [8.763, 7.515, 15.894], [9.022, 4.65, 14.562], [1.734, 9.567, 18.712], [10.263, 9.252, 14.312], [1.529, 4.152, 14.306], [8.349, 1.353, 18.285], [1.84, 9.004, 17.008], [6.564, 6.492, 16.513], [3.707, 2.822, 18.988], [10.544, 1.564, 14.491], [8.086, 6.608, 18.632], [2.688, 4.946, 12.077], [6.252, 4.733, 14.182], [2.531, 5.959, 17.473], [5.69, 5.596, 20.379], [0.888, 6.638, 15.344]]}, "run_times": ["melt and quench of 2 cells with the learned potential PET-MAD, 64 runs (174 atoms): 2,269 to 6,109 s each on 4 vCPUs (AMD EPYC, Intel Xeon).", "r²SCAN relaxation, 127 runs (174 atoms): 127 to 1,361 s each on 16 vCPUs (AMD EPYC, Intel Xeon).", "HSE06 single point, 4 runs (174 atoms): 421 to 807 s each on 16 vCPUs (AMD EPYC, Intel Xeon)."]}